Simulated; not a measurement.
{"formula": "Cs2Rb3OsO6", "space_group": "C2/m", "property": "magnetic ground state among collinear orders", "method": {"name": "r²SCAN", "program": "dft", "known_error": "On insulators without a U in our tests, it told rightly whether a magnet has a net moment or is an antiferromagnet in 124 of 135, missed measured ordered moments by 0.4 μB on average, and gave an order to 9 of 22 that really have none. Its competing phases and elements may have used any of our builds. Put on one zero, their energies agreed within 0.13 meV per atom in nine of ten, but about one magnetic run in fifty ended in another state."}, "notes": ["The moments are spins alone, and a site's is that within a sphere whose radius is about 0.4 of its atom's shortest bond. That holds only a third to three quarters of a 4d or 5d ion's spin.", "A label such as O1 counts that element's sites, in the structure's order.", "The values with spin–orbit coupling rest on a further run, with no atom moved and the spins started along c. All the others leave it out.", "The magnetic orders were compared without spin–orbit coupling, which is strong on Os, and can change which is lowest."], "caution": "Some of these results are doubtful; see the notes after them.", "structure": {"cell": {"a": 6.899, "b": 11.922, "c": 6.451, "beta": 111.87}, "sites": [["Cs", "4g", 0, 0.1684, 0], ["Rb", "2c", 0, 0, 0.5], ["Rb", "4h", 0, 0.3433, 0.5], ["Os", "2b", 0, 0.5, 0], ["O", "4i", 0.3316, 0, 0.1806], ["O", "8j", 0.1742, 0.3876, 0.1869]], "relaxed_in": "r²SCAN", "starting_structure": "a calculated one from the Alexandria database"}, "values": {"magnetic_order": "ferromagnetic", "kind_of_order_is_decided_in_this_method": false, "net_moment_μB_per_formula_unit": 1.0, "magnetisation_T": 0.047, "site_moments_μB": {"Os": 0.41, "O1": 0.08, "O2": [0.08, -0.02]}, "with_spin_orbit": {"sizes_of_spin_moments_μB": {"Os": 0.38}, "net_spin_moment_μB_per_formula_unit": 0.93}, "without_it_on_the_same_k_points": {"sizes_of_spin_moments_μB": {"Os": 0.41}, "net_spin_moment_μB_per_formula_unit": 1.0}, "list_of_orders_from_another_structure_or_filling": [{"order": "spins opposed in all of the Os–Os pairs at 6.45 Å and half at 6.88 Å", "energy_meV_per_magnetic_atom": -1.0}, {"order": "parallel spins", "energy_meV_per_magnetic_atom": 0}, {"order": "spins opposed in all of the Os–Os pairs at 6.45 Å and none at 6.88 Å", "energy_meV_per_magnetic_atom": 0.8}, {"order": "spins opposed in none of the Os–Os pairs at 6.45 Å and half at 6.88 Å", "energy_meV_per_magnetic_atom": 1.8}]}, "ground_state": {"method": "r²SCAN", "program": "dft", "energy_above_hull_meV_per_atom": 17}, "notes_on_the_results": {"notes": ["Opposed spins lay about as low or lower in the rougher runs, and that order may not have been relaxed in the structure by which parallel spins then gained, so the kind of order isn't decided.", "By their coarse meshes of k-points, the list's energies can be several meV off.", "The runs in the list of orders had another structure, spin state or filling of the orbitals than the ground state, so their energies don't measure the coupling of its spins.", "This is the lowest state found from seven collinear starts. The list's distances and energies, per Os, are from rougher runs with fewer k-points, on the structure to which parallel spins first relaxed. With the two compared states relaxed and with the full k-points, the best other state (spins opposed in none of the pairs at 6.45 Å and half at 6.88 Å) lies 1.6 meV per Os higher. The list leaves out further states, from +1.9 up.", "Parallel spins gain 31 meV per Os by a distortion that changes the crystal's symmetry, to which an opposed order led, and the comparison allows for that.", "A distortion to a lower symmetry strains the crystal by up to 0.4% and shifts atoms by up to 0.02 Å, which is averaged out in the structure that is given. Before that averaging, Os has 6 O (2 at 1.87 and 4 at 1.93 Å).", "Without a U, the gap in r²SCAN of a compound with moments on an open d shell can be several times too narrow."]}}